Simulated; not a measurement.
{"material": "amorphous La₀.₈Al₀.₂O₁.₅ on Ge", "family": "amorphous insulators on silicon, germanium and other cubic channels", "design": {"channel": "Ge", "host": "La", "guest": "Al", "share": 0.2, "nitrogen": 0}, "what": "one cell of amorphous La₀.₈Al₀.₂O₁.₅", "formula": "Al8La32O60", "method": "Quenched from the melt with the learned potential PET-MAD, which also gave the vibrations, and relaxed with its cell in r²SCAN (our DFT code). The gap with vibrations is from one snapshot, so its difference from the gap at rest is noisy. A gap is at Γ. It passes over one filled level for every 20 anions, and up to as many empty ones that are spread over fewer than ten atoms. The optical permittivity is from r²SCAN in VASP.", "check_against_measurements": {"summary": "This method failed its check, against internal photoemission from one group on 12 channels and photoemission from seven groups on silicon. Between channels, a change in the insulator's conduction edge over the channel's valence edge was 0.68 eV off (root mean square), where 0.5 was allowed and predicting no change gives 0.70. A change of insulator was 0.69 eV off for electrons, against 0.64, and 0.87 for holes, against 0.92. Without silica, both were about twice as far off as predicting no change. Against internal photoemission, the conduction edges of insulators other than silica lay 0.5 eV too low on silicon, on average, and 0.5 eV too high on germanium. Barriers for holes were 0.7 eV too high on average, and Al₂O₃'s and HfO₂'s on silicon 0.9 to 2.3 eV too high. Nine of the alloy channels weren't compared, SiGe among them. The channel's gap, which the barrier for electrons subtracts, is unchecked, as are the density, the permittivity and the bonds.", "properties": {}}, "caveats": ["By our own rule, a cell is partly crystallised if its cations' strongest Bragg peak is over half a perfect crystal's. Glassy ones have 0.15 to 0.4 of it, and some lie between.", "The hybrid's gaps of these glasses can miss those of real films by about 2 eV either way. Silica's is 9.9 eV against a measured 8.9 (Afanas'ev and Stesmans, 2000)."], "quench_ps": 13.8, "partly_crystallised": false, "density_g_cm3": 5.516, "optical_permittivity_zz": 3.853, "gap_ev": {"r2scan": 3.792, "hse06": 4.838, "dielectric_dependent_pbe0": 5.659, "dielectric_dependent_pbe0_with_vibrations": 5.498}, "cations": {"Al": {"anions_around": 4.0, "median_bond_angstrom": 1.768}, "La": {"anions_around": 6.281, "median_bond_angstrom": 2.464}}, "largest_force_left_ev_angstrom": 0.03, "structure_from_learned_potential": {"lattice_angstrom": [[11.791, 0.0, 0.0], [0.0, 11.791, 0.0], [0.0, 0.0, 11.791]], "sites_fractional": [["La", 0.4842, 0.2035, 0.6681], ["La", 0.376, 0.3601, 0.3975], ["O", 0.2984, 0.7547, 0.8478], ["Al", 0.0557, 0.55, 0.9372], ["Al", 0.6611, 0.829, 0.0583], ["O", 0.5365, 0.8809, 0.9909], ["La", 0.133, 0.856, 0.7054], ["Al", 0.2527, 0.623, 0.7956], ["O", 0.0828, 0.5093, 0.279], ["O", 0.4319, 0.5197, 0.0458], ["La", 0.5238, 0.1007, 0.336], ["O", 0.316, 0.9964, 0.9723], ["La", 0.4285, 0.9289, 0.798], ["La", 0.2003, 0.1347, 0.873], ["O", 0.2117, 0.3046, 0.2754], ["O", 0.3521, 0.5398, 0.7215], ["O", 0.3099, 0.2727, 0.0212], ["La", 0.5086, 0.5887, 0.2343], ["O", 0.0561, 0.4569, 0.0566], ["O", 0.3248, 0.8382, 0.5964], ["La", 0.286, 0.0199, 0.5139], ["La", 0.417, 0.8807, 0.1867], ["La", 0.7194, 0.1105, 0.9167], ["O", 0.1482, 0.6464, 0.6903], ["O", 0.2144, 0.4634, 0.4834], ["O", 0.3842, 0.0842, 0.2037], ["O", 0.7241, 0.4602, 0.5081], ["O", 0.5127, 0.3945, 0.2598], ["La", 0.9626, 0.2905, 0.9908], ["O", 0.3199, 0.5406, 0.2932], ["La", 0.4915, 0.6839, 0.9302], ["O", 0.1255, 0.0564, 0.3647], ["Al", 0.0232, 0.0706, 0.4895], ["O", 0.5694, 0.5182, 0.8345], ["Al", 0.6516, 0.3329, 0.5097], ["La", 0.4317, 0.3948, 0.8982], ["La", 0.9239, 0.5593, 0.1752], ["La", 0.04, 0.3336, 0.3964], ["O", 0.515, 0.3791, 0.5561], ["La", 0.8848, 0.8172, 0.9101], ["O", 0.5088, 0.6616, 0.4586], ["O", 0.793, 0.9657, 0.7986], ["La", 0.1785, 0.3949, 0.6847], ["La", 0.085, 0.852, 0.3419], ["La", 0.8183, 0.0377, 0.2087], ["La", 0.7548, 0.4767, 0.8854], ["O", 0.0681, 0.9062, 0.8853], ["O", 0.8244, 0.1859, 0.0842], ["O", 0.6611, 0.242, 0.3916], ["O", 0.9335, 0.7999, 0.7081], ["O", 0.818, 0.271, 0.8501], ["O", 0.6966, 0.2405, 0.6209], ["O", 0.908, 0.1147, 0.3945], ["O", 0.0798, 0.1435, 0.0367], ["O", 0.9929, 0.4109, 0.5852], ["O", 0.507, 0.0194, 0.6139], ["O", 0.9568, 0.5093, 0.8358], ["La", 0.9329, 0.6001, 0.6338], ["Al", 0.7927, 0.5122, 0.3903], ["O", 0.2028, 0.9007, 0.1941], ["O", 0.7063, 0.7081, 0.9795], ["La", 0.3238, 0.6583, 0.5476], ["O", 0.7636, 0.5799, 0.7155], ["O", 0.5275, 0.1043, 0.8423], ["O", 0.4253, 0.9287, 0.3888], ["O", 0.3193, 0.2794, 0.7597], ["La", 0.6867, 0.3226, 0.1753], ["La", 0.543, 0.8487, 0.5363], ["O", 0.6195, 0.1243, 0.1623], ["O", 0.0813, 0.1982, 0.5475], ["O", 0.8183, 0.4389, 0.0692], ["O", 0.8699, 0.4093, 0.3135], ["O", 0.5234, 0.7535, 0.716], ["O", 0.2647, 0.0226, 0.7203], ["O", 0.9139, 0.0458, 0.6136], ["O", 0.1777, 0.6945, 0.417], ["O", 0.1995, 0.5294, 0.8975], ["O", 0.61, 0.7871, 0.1948], ["La", 0.7512, 0.7752, 0.3526], ["La", 0.1938, 0.1171, 0.1908], ["O", 0.7714, 0.9314, 0.0439], ["O", 0.902, 0.8474, 0.2625], ["O", 0.3634, 0.7309, 0.0916], ["O", 0.7526, 0.8779, 0.5585], ["La", 0.9165, 0.2528, 0.6795], ["O", 0.0666, 0.2708, 0.8032], ["La", 0.4637, 0.1398, 0.0326], ["La", 0.7477, 0.0806, 0.5048], ["La", 0.5869, 0.5676, 0.6423], ["Al", 0.8486, 0.9162, 0.6682], ["O", 0.3925, 0.1826, 0.4782], ["O", 0.6841, 0.9745, 0.351], ["O", 0.59, 0.302, 0.9887], ["O", 0.0857, 0.9327, 0.5286], ["Al", 0.1893, 0.558, 0.3643], ["O", 0.8735, 0.6314, 0.435], ["O", 0.7126, 0.5778, 0.2806], ["La", 0.1921, 0.8209, 0.0137], ["La", 0.2457, 0.4391, 0.1249], ["O", 0.0229, 0.6816, 0.0034]]}, "structure_after_r2scan": {"lattice_angstrom": [[12.139, 0.26, 0.054], [0.26, 11.655, 0.012], [0.054, 0.012, 11.966]], "sites_fractional": [["La", 0.495, 0.2037, 0.6606], ["La", 0.3996, 0.3634, 0.3833], ["O", 0.2653, 0.7694, 0.8503], ["Al", 0.0453, 0.5737, 0.9473], ["Al", 0.6243, 0.7833, 0.0619], ["O", 0.5275, 0.854, 0.9717], ["La", 0.0846, 0.9067, 0.6933], ["Al", 0.2088, 0.6602, 0.7756], ["O", 0.1126, 0.5547, 0.2791], ["O", 0.4146, 0.5062, 0.0293], ["La", 0.5382, 0.0735, 0.3261], ["O", 0.3032, 0.0011, 0.9576], ["La", 0.3752, 0.9187, 0.7825], ["La", 0.2153, 0.169, 0.8762], ["O", 0.241, 0.331, 0.2628], ["O", 0.3176, 0.5793, 0.7102], ["O", 0.3207, 0.2634, 0.0297], ["La", 0.5324, 0.5556, 0.18], ["O", 0.0612, 0.4626, 0.0482], ["O", 0.2868, 0.8509, 0.6167], ["La", 0.2929, 0.0273, 0.5133], ["La", 0.3666, 0.8196, 0.2493], ["La", 0.7217, 0.1496, 0.9138], ["O", 0.1082, 0.6942, 0.6773], ["O", 0.248, 0.4884, 0.4725], ["O", 0.3965, 0.0282, 0.2024], ["O", 0.7499, 0.4199, 0.508], ["O", 0.5338, 0.3704, 0.248], ["La", 0.9658, 0.2942, 0.9939], ["O", 0.3555, 0.5538, 0.2755], ["La", 0.4506, 0.6627, 0.9042], ["O", 0.161, 0.1511, 0.3763], ["Al", 0.0431, 0.0851, 0.4203], ["O", 0.5518, 0.4949, 0.8174], ["Al", 0.665, 0.3061, 0.4981], ["La", 0.4626, 0.3457, 0.921], ["La", 0.9353, 0.5694, 0.1842], ["La", 0.0795, 0.3622, 0.4036], ["O", 0.5344, 0.3716, 0.5374], ["La", 0.8899, 0.8034, 0.9192], ["O", 0.5555, 0.68, 0.4837], ["O", 0.776, 0.9695, 0.8461], ["La", 0.1968, 0.4209, 0.6945], ["La", 0.0598, 0.829, 0.3371], ["La", 0.8082, 0.9917, 0.1838], ["La", 0.7371, 0.4873, 0.9068], ["O", 0.0419, 0.905, 0.8882], ["O", 0.8347, 0.1655, 0.0787], ["O", 0.6843, 0.2158, 0.3801], ["O", 0.9, 0.8126, 0.717], ["O", 0.8276, 0.2948, 0.8469], ["O", 0.6947, 0.208, 0.6085], ["O", 0.9474, 0.0204, 0.3306], ["O", 0.1029, 0.165, 0.0437], ["O", 0.0285, 0.4218, 0.5932], ["O", 0.4616, 0.0165, 0.6392], ["O", 0.9212, 0.5904, 0.8745], ["La", 0.9245, 0.6165, 0.6528], ["Al", 0.8086, 0.5006, 0.404], ["O", 0.1799, 0.9091, 0.2143], ["O", 0.6269, 0.6392, 0.0117], ["La", 0.352, 0.6873, 0.5528], ["O", 0.7616, 0.5517, 0.7188], ["O", 0.53, 0.1511, 0.861], ["O", 0.4389, 0.918, 0.4178], ["O", 0.3369, 0.2948, 0.756], ["La", 0.7149, 0.3066, 0.183], ["La", 0.5663, 0.863, 0.5668], ["O", 0.6301, 0.0911, 0.1475], ["O", 0.9672, 0.1991, 0.4853], ["O", 0.8335, 0.4326, 0.0824], ["O", 0.9166, 0.4274, 0.3302], ["O", 0.4935, 0.7509, 0.7117], ["O", 0.2257, 0.0498, 0.7144], ["O", 0.9132, 0.053, 0.6664], ["O", 0.2365, 0.7273, 0.3884], ["O", 0.1607, 0.5495, 0.8612], ["O", 0.5714, 0.7644, 0.2021], ["La", 0.7197, 0.7446, 0.3458], ["La", 0.2251, 0.1376, 0.1842], ["O", 0.7533, 0.8446, 0.068], ["O", 0.8953, 0.77, 0.2602], ["O", 0.3364, 0.737, 0.0831], ["O", 0.7342, 0.9326, 0.5985], ["La", 0.9235, 0.2679, 0.6749], ["O", 0.0712, 0.2908, 0.802], ["La", 0.4799, 0.0399, 0.0278], ["La", 0.8023, 0.0748, 0.4835], ["La", 0.604, 0.5444, 0.6317], ["Al", 0.8236, 0.9458, 0.7107], ["O", 0.4155, 0.1782, 0.4622], ["O", 0.7019, 0.9558, 0.3535], ["O", 0.6368, 0.3304, 0.0045], ["O", 0.0939, 0.9606, 0.492], ["Al", 0.2315, 0.5813, 0.353], ["O", 0.8409, 0.6311, 0.4699], ["O", 0.7257, 0.5494, 0.2871], ["La", 0.1795, 0.8456, 0.019], ["La", 0.2481, 0.4556, 0.1159], ["O", 0.0382, 0.6977, 0.0334]]}, "run_times": ["r²SCAN and HSE06 on the channel's crystal in our DFT code (8 atoms): 44 s on 16 vCPUs (Intel Xeon).", "melt, quench and vibrations of the glass with PET-MAD, 6 runs (100 atoms): 1,351 to 2,062 s each on 4 vCPUs (AMD EPYC).", "r²SCAN relaxation of the glass in our DFT code, 6 runs (100 atoms): 191 to 629 s each on 16 vCPUs (AMD EPYC, Intel Xeon).", "levels of the glass in our DFT code, once with HSE06 and twice with dielectric-dependent PBE0, 6 runs (100 atoms): 270 to 634 s each on 16 vCPUs (AMD EPYC, Intel Xeon).", "melt and quench of the insulator on the channel with PET-MAD, 10 runs (219 atoms): 540 to 3,823 s each on 16 vCPUs (AMD EPYC, Intel Xeon).", "r²SCAN relaxation of the stack in our DFT code, 10 runs (219 atoms): 347 to 895 s each on 16 vCPUs (AMD EPYC, Intel Xeon)."]}